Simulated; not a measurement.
{"formula": "YGeSe", "space_group": "I4/mmm", "property": "optical response and colour of a metal", "method": {"name": "r²SCAN", "program": "dft", "known_error": "In our tests on 21 metals, its reflectance near 633 nm missed the measured one by 4 percentage points in the median, but by 19 to 28 in copper, TiN and AuAl₂, and in an earlier test by 38 in VN."}, "notes": ["The spectrum is that of independent particles, without local fields or spin–orbit coupling. The free electrons' damping isn't calculated, but taken as 0.1 eV. The transitions between bands are smeared by 0.1 eV, and their lifetimes, which would smooth peaks and dips, are left out.", "The lowest plasmon is taken as the first energy at which ε₁ rises through zero with an ε₂ under 2, or under 5 if that zero is sharp. The strongest peak of energy loss can lie far higher. Over 8 eV ε₁ often grazes zero, so the plasmon can be many eV wide, and another zero could have counted. Its energy hasn't been tested against measurement."], "values": {"unscreened_plasma_energy_of_free_electrons_eV": 5.23, "least_unscreened_plasma_energy_over_polarisations_eV": 0.88, "polarisation_of_plasmon_and_onset": "across c", "lowest_plasmon_eV": 17.15, "interband_onset_eV": null, "reflectance_percent": {"450 nm": 32, "550 nm": 42, "633 nm": 53, "650 nm": 54}, "permittivity_at_633_nm": {"ε1": -0.83, "ε2": 5.1}, "dip_in_reflectance": {"wavelength_nm": 420, "reflectance_percent": 31}, "interband_ε2": {"0.5 eV": 5.6, "0.75 eV": 8.9, "1 eV": 9.9, "1.25 eV": 17, "1.5 eV": 11, "2 eV": 4.7, "3 eV": 6.7, "5 eV": 8.8}, "plasmonic_quality_−ε1/ε2_at_633_nm": 0.16, "colour_CIELAB": {"L*": 72, "a*": 5, "b*": 13, "C*": 14}, "sunlight_absorbed_by_an_opaque_piece_percent": 48, "daylight_through_a_10_nm_film_percent": 49, "width_of_hyperbolic_range_eV": 0.76, "absorption_of_a_small_sphere_in_water_um2_per_um3": {"400 to 700 nm": 23, "700 to 1350 nm": 5.0}, "mean_interband_ε2_from_800_to_2500_nm": 11}, "structure": {"cell": {"a": 3.859, "c": 18.243}, "sites": [["Y", "4e", 0, 0, 0.1422], ["Ge", "4c", 0, 0.5, 0], ["Se", "4e", 0, 0, 0.311]], "relaxed_in": "r²SCAN", "starting_structure": "a calculated one from the Alexandria database"}, "ground_state": {"method": "r²SCAN", "program": "dft", "energy_above_hull_meV_per_atom": 120, "magnetic_order": "none"}, "notes_on_the_results": {"notes": ["A reflectance is a flat surface's at normal incidence, and the colour is that of its mirror reflection in daylight. They and ε are means over polarisations. The film is free-standing, and the sunlight is AM1.5G. The sphere is far smaller than the wavelength, and a value for a range is a mean over photon energy. The dip is the lowest clear local minimum from 390 to 750 nm, and its place is only rough.", "The crystal is so anisotropic that the film is calculated from the whole tensor of ε, and not from its mean. The film's value is the daylight that passes through flat grains which are much wider than the wavelength, averaged over all their orientations, for unpolarised light that falls face on. A single crystal 10 nm thick would pass 42 to 57%, depending on its orientation. A film whose grains are far smaller than its thickness would pass 50%, by Bruggeman's effective medium. We haven't tested either model of the grains against a measured film, and grains of a size between them can give a value outside both.", "The free electrons' plasma energy is 5.23 eV (6.4 across c and 0.9 along c). The plasmon is given for light polarised across c, where the crystal conducts best. That polarisation's ε₁ first rises through zero at 2.61 eV, but with an ε₂ of 5.6 that is too damped to count as a plasmon. The lowest zero that is sharp, or has little loss, is the plasmon at 17.15 eV.", "Up to 8 eV, the mean ε₂ of the transitions between bands has local peaks of 17 at 1.3 eV and 13 at 3.8 eV. For light polarised across c, the ε₂ of the transitions between bands is already over 1 at 0.3 eV, the lowest energy that is looked at, so no onset is given. A clear window, in which it stays under 1 just above the plasmon, is looked for only where the plasmon lies under 5 eV.", "At 633 nm, by axis, ε is −6.9 + 6.7i across c and 11 + 2.0i along c. Depending on the polarisation, it reflects 64% across c and 30% along c, a contrast of 34 points.", "Between 0.5 and 5 eV, a small sphere of it in water absorbs with its most prominent peak at 2.36 eV, where its cross-section for each volume is 30 μm² per μm³ and ε is −2.1 + 5.4i for the polarisation that absorbs most. By 5 eV that cross-section has risen further, to 47. The sphere's plasmon needs ε₁ near −3.5 and a small ε₂.", "From 0.3 eV, the lowest energy that is looked at, to 1.06 eV the crystal is hyperbolic: ε₁ is negative for one polarisation and positive for another, and in both larger in size than ε₂. The loss matters least at 0.59 eV, where ε is −95 + 26i across c and 13 + 3.6i along c. Its upper end is set by the positive ε₁, and just beyond it ε is 10 + 10i along c. The next widest such range is from 1.46 to 1.98 eV."]}, "run_times": {"this_property": ["r²SCAN single point with independent-particle optics (6 atoms, 512 k-points, 91 bands, k·p interpolation between the k-points): 90 s on 4 vCPUs (Intel Xeon)."]}}